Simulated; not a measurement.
{"formula": "CoPt3", "space_group": "Pm-3m", "property": "the elastic constants, and the bulk, shear and Young's moduli", "method": {"name": "small strains, starting from the crystal as relaxed in LAK", "program": "VASP 6.6.1", "run_in": "LAK", "as_run": ["VASP strained the relaxed crystal, in LAK."], "in_general": "The cell is strained slightly along each independent direction, its atoms are relaxed, and the elastic constants are read from the stresses, in the ground state's own method and magnetic order. The moduli are Hill's means for a dense polycrystal at 0 K. They say how a perfect crystal gives at first, and nothing of when it yields or breaks. Our DFT code, VASP or ABINIT gives the forces and stresses, and our own scripts fit the constants to them. Outside our DFT code they also relax the atoms, and they correct VASP's stress for its cutoff."}, "notes": ["VASP strained the relaxed crystal, in LAK."], "values": {"bulk_modulus_in_GPa": 193, "shear_modulus_in_GPa": 83, "Young's_modulus_in_GPa": 218}, "structure": {"cell": {"a": 3.936}, "sites": [["Co", "1a", 0, 0, 0], ["Pt", "3c", 0, 0.5, 0.5]], "relaxed_in": "LAK", "starting_structure": "a measured one from the Crystallography Open Database"}, "notes_on_the_results": {"notes": ["Elastic constants in GPa (atoms relaxed under strains of about 2%): C₁₁ = 268, C₁₂ = 156, C₄₄ = 108.", "A polycrystal, by Hill's mean: bulk modulus 193 GPa, shear modulus 83.0 GPa, Young's modulus 218 GPa, Poisson's ratio 0.31."]}, "run_times": {"this_calculation": ["The learned potential PET-OMat, finite-difference Hessian to precondition DFT's relaxation, 3 runs (4 atoms): 1 s each on 4 vCPUs (AMD EPYC), summing to 3 s.", "VASP, LAK relaxation in a fixed cell for the elastic constants, 2 runs (4 atoms, 19×19×19 k-mesh, spin-polarised, 1 step): 22 to 29 min each on 32 vCPUs.", "VASP, LAK relaxation in a fixed cell for the elastic constants (4 atoms, 19×19×19 k-mesh, spin-polarised, 1 step): 6.5 min on 16 vCPUs (AMD EPYC).", "Together these used 29 vCPU-hours."]}}